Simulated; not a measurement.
{"formula": "(O2)SnF5", "space_group": "C2", "property": "infrared spectrum", "method": {"name": "r²SCAN+rVV10, from the harmonic vibrations at Γ and the Born charges, with those charges from Berry phases, and with the electronic permittivity in HSE06", "program": "dft", "known_error": "In our tests of r²SCAN on 200 measured infrared and Raman lines of 41 crystals, half of the frequencies were within 1.6% and nine in ten within 7%, soft ones worst, but no intensity was compared with a measurement; none of those tests was on a magnet."}, "notes": ["In our tests HSE06's electronic permittivity was 5% below the measured one in MnO, and 7 to 25% below PBEsol+U's in four oxides.", "By symmetry, the optical modes are 9A + 12B, seen in both Raman and infrared spectra.", "Only a few kinds of bond are examined in naming a mode's motion, so it may also stretch others.", "The lines are at their harmonic, transverse frequencies. Stability away from Γ wasn't calculated. Intensities are areas, averaged over directions and for a mole of the formula as it's written. A relative one has the largest as 100. Brackets give the direction of the field that is absorbed. Only the main shares of the kinetic energy are given.", "The values leave out spin–orbit coupling.", "The remaining notes are on the crystal's structure and ground state.", "Where the moments lie on non-metals, the gap in r²SCAN+rVV10 can be far narrower than a hybrid functional's.", "r²SCAN+rVV10 can choose the wrong magnetic order, or give one to a crystal that really has none."], "caution": "Some of these results are doubtful; see the notes after them.", "structure": {"cell": {"a": 9.008, "b": 4.094, "c": 6.628, "beta": 117.82}, "sites": [["Sn", "2a", 0, 0, 0], ["O", "2b", 0, 0.5297, 0.5], ["O", "2b", 0, 0.8076, 0.5], ["F", "2a", 0, 0.4984, 0], ["F", "4c", 0.1397, -0.0063, 0.843], ["F", "4c", 0.1917, 0.9956, 0.2969]], "relaxed_in": "r²SCAN+rVV10", "starting_structure": "a calculated one from the Alexandria database"}, "values": {"infrared_active_lines": 21, "strongest_line_cm-1": 621, "its_intensity_km_per_mol": 324, "total_intensity_km_per_mol": 2242, "highest_polar_longitudinal_frequency_cm-1": 1804, "lines": [{"frequency_cm-1": 71, "symmetry": "B (⊥ b)", "relative_intensity": 17, "raman_active": true, "kinetic_energy": "O 86%"}, {"frequency_cm-1": 88, "symmetry": "A (∥ b)", "relative_intensity": 2, "raman_active": true, "kinetic_energy": "O 76%", "motion": "shifts O₂ groups"}, {"frequency_cm-1": 130, "symmetry": "B (⊥ b)", "relative_intensity": 76, "raman_active": true, "kinetic_energy": "O 50%, F 43%"}, {"frequency_cm-1": 131, "symmetry": "A (∥ b)", "relative_intensity": 0, "raman_active": true, "kinetic_energy": "F 97%"}, {"frequency_cm-1": 141, "symmetry": "B (⊥ b)", "relative_intensity": 3, "raman_active": true, "kinetic_energy": "F 60%, O 32%"}, {"frequency_cm-1": 154, "symmetry": "B (⊥ b)", "relative_intensity": 2, "raman_active": true, "kinetic_energy": "F 94%"}, {"frequency_cm-1": 158, "symmetry": "A (∥ b)", "relative_intensity": 31, "raman_active": true, "kinetic_energy": "F 78%, Sn 21%"}, {"frequency_cm-1": 166, "symmetry": "B (⊥ b)", "relative_intensity": 4, "raman_active": true, "kinetic_energy": "F 90%"}, {"frequency_cm-1": 168, "symmetry": "A (∥ b)", "relative_intensity": 39, "raman_active": true, "kinetic_energy": "F 83%"}, {"frequency_cm-1": 179, "symmetry": "B (⊥ b)", "relative_intensity": 40, "raman_active": true, "kinetic_energy": "F 62%, O 37%"}, {"frequency_cm-1": 198, "symmetry": "B (⊥ b)", "relative_intensity": 16, "raman_active": true, "kinetic_energy": "F 80%"}, {"frequency_cm-1": 236, "symmetry": "B (⊥ b)", "relative_intensity": 51, "raman_active": true, "kinetic_energy": "F 67%, O 26%"}, {"frequency_cm-1": 250, "symmetry": "B (⊥ b)", "relative_intensity": 19, "raman_active": true, "kinetic_energy": "F 48%, O 29%, Sn 23%"}, {"frequency_cm-1": 286, "symmetry": "A (∥ b)", "relative_intensity": 7, "raman_active": true, "kinetic_energy": "F 98%"}, {"frequency_cm-1": 345, "symmetry": "B (⊥ b)", "relative_intensity": 74, "raman_active": true, "kinetic_energy": "O 86%", "motion": "turns O₂ groups"}, {"frequency_cm-1": 460, "symmetry": "A (∥ b)", "relative_intensity": 6, "raman_active": true, "kinetic_energy": "F 100%", "motion": "stretches Sn–F"}, {"frequency_cm-1": 526, "symmetry": "B (⊥ b)", "relative_intensity": 80, "raman_active": true, "kinetic_energy": "F 76%, Sn 18%", "motion": "stretches Sn–F"}, {"frequency_cm-1": 535, "symmetry": "A (∥ b)", "relative_intensity": 89, "raman_active": true, "kinetic_energy": "F 93%", "motion": "stretches Sn–F"}, {"frequency_cm-1": 586, "symmetry": "A (∥ b)", "relative_intensity": 0, "raman_active": true, "kinetic_energy": "F 100%", "motion": "stretches Sn–F"}, {"frequency_cm-1": 621, "symmetry": "B (⊥ b)", "relative_intensity": 100, "raman_active": true, "kinetic_energy": "F 78%, Sn 22%", "motion": "stretches Sn–F"}, {"frequency_cm-1": 1799, "symmetry": "A (∥ b)", "relative_intensity": 32, "raman_active": true, "kinetic_energy": "O 100%", "motion": "stretches O–O"}]}, "ground_state": {"method": "r²SCAN+rVV10", "program": "dft", "energy_above_hull_meV_per_atom": 0, "magnetic_order": "ferromagnetic", "kind_of_order_is_decided_in_this_method": false}, "notes_on_the_results": {"notes": ["The second strongest line, at 535 cm⁻¹, is 89% as strong as the strongest, so a small error could make them change places.", "The Born charges, as means over directions and each element's atoms, are 4.16 for Sn, 0.77 for O and −1.14 for F. A line's dipole needn't follow from the mean Born charges, since their principal values run from −0.47 to 2.18 for O and from −2.25 to −0.65 for F.", "The remaining notes are on the crystal's structure and ground state.", "The magnetic order is undecided, since the lowest states are too close to rank with confidence."]}, "run_times": {"this_property": ["r²SCAN+rVV10 finite-difference Γ-point phonons with their ground state, 2 runs (8 atoms, spin-polarised): 2.4 min (240 k-points) and 5.8 min (800 k-points) on 16 vCPUs (AMD EPYC).", "r²SCAN+rVV10 single point with Berry-phase polarisation, 25 runs (8 atoms, 9×9×9 k-mesh, spin-polarised): 15 to 36 s each on 16 vCPUs, summing to 9.6 min.", "HSE06 single point (8 atoms, 72 k-points, spin-polarised): 18 s on 16 vCPUs (AMD EPYC).", "HSE06 DFPT permittivity and Born charges with their ground state (8 atoms, 72 k-points, further k-points of its own for the field's response, spin-polarised): 2.2 min on 16 vCPUs (AMD EPYC).", "Together these used 5.4 vCPU-hours."]}}